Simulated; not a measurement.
{"formula": "YGaO3", "space_group": "P6_3cm", "property": "large polarons", "method": {"name": "r²SCAN, by Fröhlich's model and Feynman's solution of it, from the band masses, the Born charges and the vibrations at Γ", "program": "dft", "known_error": "In our tests on six simple semiconductors and halides, the electrons' coupling lay within 20% of the value that follows from measurements in five (listed by Devreese, arXiv:cond-mat/0004497) and was half of it in CuCl (whose measured phonon we took from memory), and holes, edges of d or f bands and compounds of Pb, Bi or Po weren't tested."}, "notes": ["Masses are in electron masses, at the polar phonons' energy from each band edge, and α is the Fröhlich coupling. The model leaves out short-range forces, which can trap a carrier whatever its α.", "The remaining notes are on the crystal's structure and ground state.", "A real form can lie above another if it is made at high pressure or temperature. DFT can also misrank two forms, as r²SCAN puts rutile above anatase, and hcp Co above bcc.", "The gap in r²SCAN is typically 20 to 30% too narrow, by our tests."], "caution": "The crystal's structure or ground state is in some doubt; see the notes after the results.", "structure": {"cell": {"a": 6.052, "c": 11.623}, "sites": [["Y", "2a", 0, 0, 0], ["Y", "4b", "1/3", "2/3", 0.0408], ["Ga", "6c", 0.3343, 0, 0.2743], ["O", "2a", 0, 0, 0.2957], ["O", "4b", "1/3", "2/3", 0.2566], ["O", "6c", 0.3071, 0, 0.1124], ["O", "6c", 0.3591, 0, 0.4353]], "relaxed_in": "r²SCAN", "starting_structure": "a calculated one from the Materials Project"}, "values": {"electron_frohlich_coupling": 1.53, "electron_polaron_binding_meV": 115, "electron_polaron_mass_m_e": 0.54, "hole_frohlich_coupling": null, "hole_polaron_binding_meV": null, "hole_polaron_mass_m_e": null, "mean_longitudinal_polar_phonon_meV": 74}, "ground_state": {"method": "r²SCAN", "program": "dft", "energy_above_hull_meV_per_atom": 38, "magnetic_order": "none"}, "notes_on_the_results": {"notes": ["ε∞ is 3.90 and ε₀ is 12.4, and 1/ε∞ − 1/ε₀, as a mean over directions, is 0.175. The longitudinal polar modes that screen most lie between 62 and 88 meV.", "Electrons, at Γ: the conductivity mass is 0.41, and α uses ⟨√m⟩² = 0.41. Summed over the polar modes, α is 1.53, and with a mean phonon of 74 meV the length √(ħ/2mω) is 11.2 Å. The polaron is bound by 115 meV, and its mass is 0.54.", "Holes, at Γ: the conductivity mass is 1.9, and α uses ⟨√m⟩² = 2.4. Summed over the polar modes, α is 3.68, and with a mean phonon of 74 meV the length √(ħ/2mω) is 4.7 Å. The polaron is bound by 286 meV, and its mass is 4.5. So heavy a carrier, with so short a length, may really be a small polaron, which this model doesn't describe. None of these numbers for the holes counts as a value, since in r²SCAN another valley, or a flat stretch of the band, lies within 0.05 eV of their edge, and the model leaves that out.", "The remaining notes are on the crystal's structure and ground state.", "Another structure of this formula, one built by analogy in space group Pnma, lies 7 meV per atom below the crystal."]}, "run_times": {"this_property": ["r²SCAN DFPT Γ-point phonons, permittivity and Born charges with their ground state (30 atoms, 32 k-points, 144-point k-mesh for the field's response in a reduced basis): 9.2 min on 16 vCPUs (AMD EPYC).", "r²SCAN single point with band energies (30 atoms, 32 k-points, bands at 42 k-points): 39 s on 16 vCPUs (Intel Xeon).", "r²SCAN single point with band energies, 2 runs (30 atoms, 32 k-points, bands at 10 k-points): 21 to 38 s each on 4 vCPUs (AMD EPYC).", "Together these used 2.7 vCPU-hours."]}}